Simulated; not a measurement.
{"formula": "SrIrPdAl5", "space_group": "Imm2", "property": "orbital make-up of the electronic states", "method": {"name": "r²SCAN, with Löwdin's projections of the states", "program": "our DFT code", "known_error": "In our tests on 61 crystals, our DFT code and VASP agreed within 0.05 eV on a centre and 1 point on a share nine times in ten, but another choice of orbitals often changes a share by 10 to 60% of itself, and typically moves a centre by 0.1 eV, or by 0.3 for an early metal's d and 0.7 for a metal's p."}, "notes": ["Our DFT code projects the states on free atoms' orbitals, made orthogonal by Löwdin's method, and our own script averages over energy, so counts and shares are approximate.", "A shell's centre is the mean energy of the middle 80% of its filled states, over all its element's atoms, and its marks are the means around their 10% and 90% points. Its count includes its share of the bonds, so a formally empty shell has one too.", "Energies are from the Fermi level, and states are counted down to −12 eV, or −17 for Al 3p. A shell may have gaps between its marks, so its centre is a mean and needn't be a level. Weight in a distant band can pull a mark far out, and the centre too.", "Densities of states are of both spins, and are converged to about 5%, except beside narrow peaks and in dips. Those at the Fermi level are averaged over about 0.1 eV, so beside a steep edge they take in its tail.", "The rest of the states lies in shells that aren't named, such as most elements' outer s, or in no orbital, as between the atoms. Most metals' empty p shells aren't projected on, so their neighbours' counts and shares take in part of that weight.", "The empty d shell of Sr is projected on for the shares, and not for the counts.", "The d shell of Sr is wide enough to take in part of the neighbours' states, so its weight at the Fermi level can be too high.", "These states are calculated without spin–orbit coupling, which would split Ir 5d."], "values": {"filled_shells": {"Ir 5d": {"electrons_per_atom": 8.3, "centre_eV": -3.21, "lower_mark_eV": -5.0, "upper_mark_eV": -1.3}, "Pd 4d": {"electrons_per_atom": 9.3, "centre_eV": -4.23, "lower_mark_eV": -5.5, "upper_mark_eV": -2.6}, "Al 3p": {"electrons_per_atom": 2.2, "centre_eV": -3.3, "lower_mark_eV": -7.2, "upper_mark_eV": -0.5}}, "states_at_the_fermi_level_per_eV_per_atom": 0.4, "mean_states_per_eV_per_atom_in_ranges_from_the_fermi_level": {"−1.5 to 0 eV": 0.47, "−0.3 to 0 eV": 0.4, "0 to 0.3 eV": 0.36, "0 to 1.5 eV": 0.28}, "shares_at_the_fermi_level_percent": {"Al 3p": 54, "Ir 5d": 15, "Sr 4d": 11, "Pd 4d": 5, "the rest": 15}, "states_at_the_fermi_level_per_eV_per_atom_of_its_element": {"Sr 4d": 0.37, "Ir 5d": 0.47, "Pd 4d": 0.15, "Al 3p": 0.35}}, "structure": {"cell": {"a": 4.111, "b": 7.317, "c": 10.065}, "sites": [["Sr", "2a", 0, 0, 0], ["Ir", "2b", 0, 0.5, 0.2331], ["Pd", "2b", 0, 0.5, 0.762], ["Al", "2b", 0, 0.5, 0.9979], ["Al", "4d", 0, 0.1854, 0.6613], ["Al", "4d", 0, 0.1923, 0.3422]], "relaxed_in": "r²SCAN", "starting_structure": "a calculated one from the Open Quantum Materials Database"}, "ground_state": {"method": "r²SCAN", "program": "our DFT code", "energy_above_hull_meV_per_atom": 27, "magnetic_order": "none"}, "notes_on_the_results": {"notes": ["Within 1.5 eV of the Fermi level the density of states, per eV and atom and averaged over about 0.1 eV, is highest (0.56) at −0.80 eV. Within 1.5 eV of the Fermi level it is lowest (0.24) at +0.60 eV."]}, "run_times": {"this_property": ["Our DFT code, r²SCAN single point with density of states, 2 runs (8 atoms, 10×10×10 k-mesh, 18×18×18 k-mesh for the density of states): 33 to 97 s each on 16 vCPUs.", "Of these, the runs added for the analysis of the shells (methods run: r²SCAN) used 26 vCPU-minutes.", "Of these, the runs added for the analysis of the Fermi level (methods run: r²SCAN) used 8.8 vCPU-minutes.", "A calculation may also rest on runs that weren't added for it."]}}